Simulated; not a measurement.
{"title": "HF breaking the Si–O back bond of (*O)₃SiF, with H₂O as the proton's relay, on α-cristobalite SiO₂(101) with 4.9 single silanols per nm²", "sort": "cleavage of a back bond", "process": "chemical etching, by neutral molecules or atoms in a vacuum, with no ions, light or solvent", "equation": "(*O)₃SiF + HF(g) + H₂O(g) → (*O)₂SiF₂ + *OH + H₂O(g)", "notation": "A star marks an atom that is bound to the rest of the solid, a dot a dangling bond, and (g) one molecule or atom in the gas.", "surface": "α-cristobalite SiO₂(101) with 4.9 single silanols per nm². On the reacting Si atom, F took the place of OH.", "molecules": ["HF, hydrogen fluoride", "H₂O, water"], "series": [{"series": "A molecule breaks one of a surface atom's bonds (the proton's relay: H₂O; the surface: α-cristobalite SiO₂(101) with 4.9 single silanols per nm²; the site: 1; the bond: to *O (a back bond); the atom's end groups: F; the atom's bonds to the solid: 3)", "what_changes": "the etchant", "here": "HF"}, {"series": "A molecule breaks one of a surface atom's bonds (the etchant: HF; the surface: α-cristobalite SiO₂(101) with 4.9 single silanols per nm²; the site: 1; the bond: to *O (a back bond); the atom's end groups: F; the atom's bonds to the solid: 3)", "what_changes": "the proton's relay", "here": "H₂O"}, {"series": "A molecule breaks one of a surface atom's bonds (the etchant: HF; the proton's relay: H₂O; the surface: α-cristobalite SiO₂(101) with 4.9 single silanols per nm²; the site: 1; the bond: to *O (a back bond); the atom's bonds to the solid: 3)", "what_changes": "the atom's end groups", "here": "F"}, {"series": "A molecule breaks one of a surface atom's bonds (the etchant: HF; the proton's relay: H₂O; the surface: α-cristobalite SiO₂(101) with 4.9 single silanols per nm²; the site: 1; the bond: to *O (a back bond); the atom's end groups: F; the atom's bonds to the solid: 3)", "what_changes": "the reacting element", "here": "Si"}, {"series": "A molecule breaks one of a surface atom's bonds (the etchant: HF; the proton's relay: H₂O; the surface: α-cristobalite SiO₂(101) with 4.9 single silanols per nm²; the site: 1; the atom's end groups: F; the atom's bonds to the solid: 3; the kind of bond: one to the solid)", "what_changes": "the atom's replaced neighbours, and where an atom has unlike bonds the one that breaks", "here": "none, bond to *O (a back bond)"}, {"series": "A molecule breaks one of a surface atom's bonds (the etchant: HF; the proton's relay: H₂O; the surface: α-cristobalite SiO₂(101) with 4.9 single silanols per nm²; the site: 1; the bond: to *O (a back bond); the atom's end groups: F; the atom's bonds to the solid: 3)", "what_changes": "the strain, in %", "here": "0"}, {"series": "A molecule breaks one of a surface atom's bonds (the etchant: HF; the proton's relay: H₂O; the atom's end groups: F; the atom's bonds to the solid: 3; the kind of bond: one to the solid)", "what_changes": "the surface and its site, and where an atom has unlike bonds the one that breaks", "here": "α-cristobalite SiO₂(101) with 4.9 single silanols per nm²; site 1; (*O)₃SiF; bond to *O (a back bond)"}, {"series": "A molecule breaks one of a surface atom's bonds (the etchant: HF; the proton's relay: H₂O; the surface: α-cristobalite SiO₂(101) with 4.9 single silanols per nm²; the site: 1; the atom's end groups at first: F; the kind of bond: one to the solid; the earlier steps' gas: HF)", "what_changes": "the number of earlier steps on that atom", "here": "0, (*O)₃SiF, bond to *O (a back bond)"}, {"series": "A molecule breaks one of a surface atom's bonds (the etchant: HX; the proton's relay: H₂O; the surface: α-cristobalite SiO₂(101) with 4.9 single silanols per nm²; the site: 1; the bond: to *O (a back bond); the atom's end groups: X; the atom's bonds to the solid: 3)", "what_changes": "the halogen X", "here": "F"}], "method": {"slab": "The slab was cut from the bulk crystal, with two sheets of tetrahedra. Its lowest layers are held at the bulk's places, and their cut bonds are capped with H. Its top was annealed with the learned potential PET-MAD-S 1.6, and r²SCAN+rVV10 then chose among several forms. For this record DFT relaxed all but the 40 held atoms of the slab's 111 (Si₃₂H₁₅O₆₃F), in a periodic cell of 12.86 by 12.86 Å at 99° (1.63 nm²) that is 25 Å high.", "dft": "Plane-wave PAW DFT, with a cutoff of 570 eV (around which the plane waves fade out), the Γ point alone, Gaussian smearing of 0.01 eV and a dipole correction. Each gas is one molecule in a box, at the same cutoff. Structures were converged on r²SCAN+rVV10's own forces, to 0.03 eV/Å unless a doubt says otherwise, by our optimiser, in which a learned potential only chooses the next point. Each energy is then a single point with a search for lower electronic states, magnetic ones included. The values in HSE06-D3(BJ), rev-vdW-DF2, RPBE and ωB97M-V are such single points on r²SCAN+rVV10's structures, and not those methods' own minima or saddles. RPBE has no dispersion term, so can put a state that dispersion binds, as it does a large adsorbed molecule, far too high.", "search": "Paths were searched with the potential PET-MAD (PET-MAD-S 1.6, learned from r²SCAN without spin), with D3(BJ) added. From 3 choices of reacting atoms it relaxed 179 poses with the bonds half made, tried to climb from 32 of them to saddles, and drove the bonds from 16 other starts, and found 13 paths, repeats included. 9 of the lowest paths were then tried in DFT. The record gives one that runs downhill from the gas if there is one, and otherwise the lowest, preferring those without side reactions. Each saddle has a negative curvature in DFT, and was followed down on both sides. A lower path, or another reaction altogether, may exist. Any barrier between the gas and the path's start wasn't searched for in DFT. Beside those counts, a second search from 40 new starts, with another learned potential, offered DFT two further paths. The lowest product was also sought by a second search, from new starts. Adsorbed forms were then sought again, by 236 relaxations on PET-MAD, this time also keeping those in which a proton passes to a base. DFT relaxed none of the new forms.", "clusters": "A value “on a cluster” is the slab's in ωB97M-V, plus the named method's less ωB97M-V's on H8F2O4Si2, which is cut from each structure around the reacting atoms, with H on its 5 cut bonds. A gas is its own cluster. Those runs are the DFT code's, all-electron and scalar-relativistic, with the functionals in x2c-TZVPPall with added diffuse functions, and with no counterpoise correction. CCSD(T) is on restricted Hartree–Fock orbitals, with a frozen core and frozen natural orbitals, in x2c-TZVPPall, and MP2 adds the step to x2c-QZVPPall with diffuse functions, without extrapolating. Whatever the cluster leaves out, such as most of a molecule's binding by dispersion, stays the hybrid's. As a test of the cut, the change from r²SCAN+rVV10 to ωB97M-V in the barrier differs by 0.04 eV between cluster and slab, or 3% of that value. The lowest product has a cluster of its own, around its reacting atoms and any other changed bonds, which is cut from the surface before the step too. No test of that cut is given.", "zero_point_terms": "They are harmonic, from the vibrations of 11 atoms at and around the reacting bonds, with all the others held.", "warnings": "The optimiser's points go through the program's interface for dynamics, which can warn of a trajectory's energy whenever the search jumps to an unrelated structure. A real change of electronic state at a given structure shows against its single point, and is then listed as a doubt."}, "known_errors": ["Where 17 saddles from the same search were set against experiments, mostly for small molecules on silicon and metals, r²SCAN+rVV10's energy from the gas was off by 0.38 eV on average (70% of their mean size), and too low in 16. Against seven measured activation energies of eliminations from silanes, halodisilanes and germanes in the gas, r²SCAN+rVV10 with zero-point terms was off by 0.18 eV on average (8%), and missed our mark on the changes between like reactions (0.28 eV off, or about 100% of their mean size). On those molecules ωB97M-V (7%) and CCSD(T) (5%) met our marks. The highest step of one atom's removal didn't predict the measured activation energies of eight whole etches of Si and SiO₂, and missed our mark. Three of those, all by halogens or their atoms, had a stage for which no path to a stable product was found, and the other five were off by 0.8 eV on average (about 80%).", "In a random 44 steps with a whole barrier, a harder search from another seed moved that by a mean 0.04 eV (3%), and lowered no highest saddle by over 0.05 eV, but in two it found only a barrier 0.3 or 0.5 eV (5 or 48%) higher. Of eight with a partial or stray path, it lowered one by 1.05 eV (75% of those barriers' mean). Of 11 with no barrier, it gave a saddle in one. ", "Energies are electronic ones, extrapolated to no smearing, with no zero-point, thermal or entropy terms and no spin–orbit coupling. They hold for this slab and coverage, and the slab's size wasn't varied for this case.", "A lower adsorbed form may still lie nearby. "], "doubts": ["Some of these results are doubtful; see the notes after them."], "reacting_bonds": {"mechanism_searched": "The reacting Si atom gains F, and the O atom from which it parts gains H. The proton goes by way of H₂O, which takes it and gives up one of its own.", "site_and_mechanism": "by a relay", "bonds_to_form": ["Si81–F112", "O114–H113", "O78–H115"], "bonds_to_break": ["F112–H113", "O114–H115", "Si81–O78"]}, "outcome": "One saddle was found on the path. The step's largest rise is from the adsorbed complex to the products apart.", "values": [{"quantity": "barrier", "definition": "The energy of the saddle less that of the adsorbed complex. The path itself starts 0.15 eV above the latter, and no barrier between those two was calculated.", "eV": {"r²SCAN+rVV10": 1.26, "CCSD(T) on a cluster": 1.48, "HSE06-D3(BJ)": 1.47, "rev-vdW-DF2": 1.36, "RPBE": 1.84, "ωB97M-V": 1.37}, "agreement": "The slab's 4 methods with dispersion span 0.21 eV, or 17% of r²SCAN+rVV10's value.", "zero_point_term_to_add_eV": {"r²SCAN+rVV10": -0.05}}, {"quantity": "saddle's energy from the gas", "definition": "The energy of the saddle less that of the reactants apart. It's negative where the saddle lies below the gas's level.", "eV": {"r²SCAN+rVV10": -0.07, "CCSD(T) on a cluster": 0.32, "HSE06-D3(BJ)": 0.21, "rev-vdW-DF2": 0.11, "RPBE": 1.08, "ωB97M-V": 0.18}, "agreement": "The slab's 4 methods with dispersion disagree on the sign, and span 0.28 eV. RPBE, without dispersion, has the opposite sign to r²SCAN+rVV10. CCSD(T) on a cluster has the opposite sign to r²SCAN+rVV10.", "zero_point_term_to_add_eV": {"r²SCAN+rVV10": 0.14}}, {"quantity": "reverse barrier", "definition": "The energy of the saddle less that of the path's end.", "eV": {"r²SCAN+rVV10": 0.4, "CCSD(T) on a cluster": 0.63, "HSE06-D3(BJ)": 0.49, "rev-vdW-DF2": 0.38, "RPBE": 0.77, "ωB97M-V": 0.55}, "agreement": "The slab's 4 methods with dispersion span 0.17 eV, or 43% of r²SCAN+rVV10's value.", "zero_point_term_to_add_eV": {"r²SCAN+rVV10": -0.06}}, {"quantity": "largest rise", "definition": "Each method's own largest rise from one state to a later one, between the reactants and the products, among the states that it calculated. In r²SCAN+rVV10 it's from the adsorbed complex to the products apart. In r²SCAN+rVV10 its surface after the step lies 0.55 eV above the lowest product found, so a better way to the gas may need up to that much less.", "eV": {"r²SCAN+rVV10": 1.41, "CCSD(T) on a cluster": 1.48, "HSE06-D3(BJ)": 1.48, "rev-vdW-DF2": 1.46, "RPBE": 1.84, "ωB97M-V": 1.37}, "agreement": "The slab's 4 methods with dispersion span 0.11 eV, or 8% of r²SCAN+rVV10's value.", "zero_point_term_to_add_eV": {"r²SCAN+rVV10": -0.1}}, {"quantity": "adsorption energy", "definition": "The energy of the adsorbed complex less that of the reactants apart. It's negative where the gas binds, before it reacts. Only places near the reacting sites were searched.", "eV": {"r²SCAN+rVV10": -1.33, "CCSD(T) on a cluster": -1.15, "HSE06-D3(BJ)": -1.26, "rev-vdW-DF2": -1.25, "RPBE": -0.76, "ωB97M-V": -1.19}, "agreement": "The slab's 4 methods with dispersion agree on the sign, and span 0.14 eV, or 11% of r²SCAN+rVV10's value. RPBE, without dispersion, has the same sign as r²SCAN+rVV10.", "zero_point_term_to_add_eV": {"r²SCAN+rVV10": 0.19}}, {"quantity": "reaction energy", "definition": "The energy of the products apart less that of the reactants apart. It's negative where the step releases energy. The surface after was relaxed from this path's end, and may not be in its lowest form.", "eV": {"r²SCAN+rVV10": 0.08, "CCSD(T) on a cluster": 0.19, "HSE06-D3(BJ)": 0.22, "rev-vdW-DF2": 0.2, "RPBE": 0.45, "ωB97M-V": 0.15}, "agreement": "The slab's 4 methods with dispersion agree on the sign, and span 0.14 eV. RPBE, without dispersion, has the same sign as r²SCAN+rVV10.", "zero_point_term_to_add_eV": {"r²SCAN+rVV10": 0.1}}, {"quantity": "reaction energy to the lowest product found", "definition": "The same equation's energy, to the lowest product of a separate search over sites and conformers, which a learned potential proposed and DFT relaxed. No path to that product was calculated. This case's series take this value. Its route or site: by a relay. In it O57 is bonded to H115 and Si53; Si81 is bonded to F111, F112, O85 and O78; F112 is bonded to Si81; H115 is bonded to O57.", "eV": {"r²SCAN+rVV10": -0.47, "CCSD(T) on a cluster": -0.36, "HSE06-D3(BJ)": -0.32, "rev-vdW-DF2": -0.36, "RPBE": -0.06, "ωB97M-V": -0.42}, "agreement": "The slab's 4 methods with dispersion agree on the sign, and span 0.15 eV, or 32% of r²SCAN+rVV10's value. RPBE, without dispersion, has the same sign as r²SCAN+rVV10."}, {"quantity": "reaction energy before anything leaves", "definition": "The energy of the path's end less that of the reactants apart.", "eV": {"r²SCAN+rVV10": -0.47, "CCSD(T) on a cluster": -0.31, "HSE06-D3(BJ)": -0.28, "rev-vdW-DF2": -0.26, "RPBE": 0.31, "ωB97M-V": -0.37}, "agreement": "The slab's 4 methods with dispersion agree on the sign, and span 0.21 eV, or 45% of r²SCAN+rVV10's value. RPBE, without dispersion, has the opposite sign to r²SCAN+rVV10.", "zero_point_term_to_add_eV": {"r²SCAN+rVV10": 0.2}}, {"quantity": "desorption energy of what leaves", "definition": "The energy of the products apart less that of the path's end. It includes the surface's relaxation afterwards, and no barrier to it was searched for. In r²SCAN+rVV10 its surface after the step lies 0.55 eV above the lowest product found, so a better way to the gas may need up to that much less.", "eV": {"r²SCAN+rVV10": 0.56, "CCSD(T) on a cluster": 0.5, "HSE06-D3(BJ)": 0.5, "rev-vdW-DF2": 0.47, "RPBE": 0.15, "ωB97M-V": 0.51}, "agreement": "The slab's 4 methods with dispersion agree on the sign, and span 0.09 eV, or 16% of r²SCAN+rVV10's value. RPBE, without dispersion, has the same sign as r²SCAN+rVV10.", "zero_point_term_to_add_eV": {"r²SCAN+rVV10": -0.1}}], "rate_constants": {"about": "log₁₀ of rates in s⁻¹ over one saddle at one site, by harmonic transition-state theory. Each takes its method's energies, and r²SCAN+rVV10's quantum vibrations of the atoms that the zero-point terms cover, with those under 50 cm⁻¹ raised to that. The spread is that of the methods with dispersion. It isn't the whole error, since tunnelling, other paths, anharmonic motion and the other atoms' entropy are left out. None is given where a barrier is too low for the theory, or from a molecule that the method binds by under 3kT. They haven't been checked against measurements, and aren't rates of growth or etching.", "tables": [{"of": "From the adsorbed complex over the saddle. The molecule can desorb instead, so this doesn't rank gases by how readily they react. The products lie above this saddle, so the whole step can be far slower.", "rates": [{"celsius": 25, "log10_per_second": {"r²SCAN+rVV10": -8.9, "CCSD(T) on a cluster": -12.6, "HSE06-D3(BJ)": -12.5, "rev-vdW-DF2": -10.7, "RPBE": -18.7, "ωB97M-V": -10.8}, "spread_in_decades": 3.7}, {"celsius": 250, "log10_per_second": {"r²SCAN+rVV10": -0.3, "CCSD(T) on a cluster": -2.4, "HSE06-D3(BJ)": -2.4, "rev-vdW-DF2": -1.4, "RPBE": -5.9, "ωB97M-V": -1.4}, "spread_in_decades": 2.1}, {"celsius": 600, "log10_per_second": {"r²SCAN+rVV10": 4.2, "CCSD(T) on a cluster": 3.0, "HSE06-D3(BJ)": 3.0, "rev-vdW-DF2": 3.6, "RPBE": 0.9, "ωB97M-V": 3.6}, "spread_in_decades": 1.2}]}, {"of": "Backwards from the path's end over the saddle. The molecule can desorb instead, so this doesn't rank gases by how readily they react.", "rates": [{"celsius": 25, "log10_per_second": {"r²SCAN+rVV10": 5.9, "CCSD(T) on a cluster": 2.1, "HSE06-D3(BJ)": 4.5, "rev-vdW-DF2": 6.3, "RPBE": null, "ωB97M-V": 3.4}, "spread_in_decades": 4.2}, {"celsius": 250, "log10_per_second": {"r²SCAN+rVV10": 8.1, "CCSD(T) on a cluster": 5.9, "HSE06-D3(BJ)": 7.3, "rev-vdW-DF2": 8.3, "RPBE": null, "ωB97M-V": 6.7}, "spread_in_decades": 2.4}, {"celsius": 600, "log10_per_second": {"r²SCAN+rVV10": 9.2, "CCSD(T) on a cluster": 7.9, "HSE06-D3(BJ)": 8.7, "rev-vdW-DF2": 9.3, "RPBE": null, "ωB97M-V": 8.3}, "spread_in_decades": 1.4}]}]}, "states": {"about": "All of these are r²SCAN+rVV10's, unless a key names another method. An atom's number is its place in the cell, and a bonded neighbour is any atom within about 1.3 times the sum of the covalent radii, which at a saddle can be a mere contact. Energies count from the surface before the step, with any arriving gas far away. An imaginary wavenumber is from DFT's curvature along a direction that the optimiser's model gave, so its size is a lower limit. Stiff vibrations are the harmonic ones above 1300 cm⁻¹, of the atoms around the reacting bonds alone. A slab's gap and edges are those of the whole thin slab at its k-points, surface states and underside included, so they aren't the material's own. Where a molecule has no bound empty level, its LUMO is a state of its box. The dipole is the whole cell's, and is positive where its positive end is on top.", "in_order": [{"state": "the surface before the step", "is": "a minimum", "lengths_Å": {"Si81–O78": 1.61}, "bonded_neighbours_Å": {"O78": "Si81 1.61, Si54 1.62", "Si81": "F111 1.57, O85 1.61, O57 1.61, O78 1.61"}, "bader_charges_e": {"O78": -1.68, "Si81": 3.37}, "gap_eV": {"r²SCAN+rVV10": 6.7, "HSE06-D3(BJ)": 7.77}, "band_edges_from_the_vacuum_eV": {"r²SCAN+rVV10": {"highest_filled": -8.22, "lowest_empty": -1.52}, "HSE06-D3(BJ)": {"highest_filled": -9.13, "lowest_empty": -1.36}}, "dipole_e_Å": -0.06, "angles_deg": {"Si81–O78–Si54": 138}}, {"state": "the first arriving gas", "is": "a molecule of HF", "lengths_Å": {"F112–H113": 0.92}, "stiff_vibrations_per_cm": [4095], "bonded_neighbours_Å": {"F112": "H113 0.92", "H113": "F112 0.92"}, "bader_charges_e": {"F112": -0.72, "H113": 0.72}, "homo_lumo_gap_eV": {"r²SCAN+rVV10": 9.73, "HSE06-D3(BJ)": 10.74}}, {"state": "the second arriving gas", "is": "a molecule of H₂O", "lengths_Å": {"O114–H115": 0.96}, "stiff_vibrations_per_cm": [1643, 3811, 3912], "bonded_neighbours_Å": {"O114": "H115 0.96, H116 0.96", "H115": "O114 0.96"}, "bader_charges_e": {"O114": -1.14, "H115": 0.57}, "homo_lumo_gap_eV": {"r²SCAN+rVV10": 7.22, "HSE06-D3(BJ)": 7.97}}, {"state": "the adsorbed complex", "is": "a minimum off the path, the lowest that was found with the gas whole, which may lie at another site", "energy_eV": -1.33, "lengths_Å": {"O114–H113": 1.46, "F112–H113": 0.99, "O114–H115": 0.97, "F112–H102": 1.62, "H116–O97": 1.86}, "stiff_vibrations_per_cm": [1668, 2744, 3560, 3764], "bonded_neighbours_Å": {"O97": "H101 0.96, Si73 1.63", "H102": "O98 0.98", "F112": "H113 0.99", "H113": "F112 0.99", "O114": "H115 0.97, H116 0.98", "H115": "O114 0.97", "H116": "O114 0.98"}, "bader_charges_e": {"O97": -1.45, "H102": 0.67, "F112": -0.78, "H113": 0.73, "O114": -1.2, "H115": 0.61, "H116": 0.64, "sum over the atoms from the gas": 0.0}, "gap_eV": {"r²SCAN+rVV10": 6.65, "HSE06-D3(BJ)": 7.77}, "dipole_e_Å": -0.44}, {"state": "the path's start", "is": "a minimum", "energy_eV": -1.18, "lengths_Å": {"Si81–F112": 3.91, "O114–H113": 1.52, "O78–H115": 5.3, "F112–H113": 0.98, "O114–H115": 0.96, "Si81–O78": 1.6}}, {"state": "the saddle", "is": "a saddle", "energy_eV": -0.07, "lengths_Å": {"Si81–F112": 1.7, "O114–H113": 0.99, "O78–H115": 1.22, "F112–H113": 1.61, "O114–H115": 1.2, "Si81–O78": 1.74}, "angles_deg": {"H113–F112–Si81": 111, "O78–Si81–F112": 90, "F112–H113–O114": 133, "H115–O114–H113": 95, "O114–H115–O78": 168, "Si81–O78–H115": 104}, "imaginary_wavenumber_per_cm": 258, "stiff_vibrations_per_cm": [1402, 1587, 1761, 3331, 3500], "bonded_neighbours_Å": {"O78": "H115 1.22, Si54 1.67, Si81 1.74", "Si81": "F111 1.65, F112 1.70, O85 1.66, O57 1.68, O78 1.74", "F112": "Si81 1.70", "H113": "O114 0.99", "O114": "H116 0.98, H113 0.99, H115 1.20", "H115": "O114 1.20, O78 1.22"}, "bader_charges_e": {"O78": -1.6, "Si81": 3.38, "F112": -0.85, "H113": 0.67, "O114": -1.22, "H115": 0.65}, "gap_eV": {"r²SCAN+rVV10": 6.25, "HSE06-D3(BJ)": 7.35}, "dipole_e_Å": 0.02}, {"state": "the path's end", "is": "a minimum", "energy_eV": -0.47, "lengths_Å": {"Si81–F112": 1.58, "O114–H113": 0.96, "O78–H115": 0.97, "F112–H113": 2.26, "O114–H115": 1.83, "Si81–O78": 2.75}, "stiff_vibrations_per_cm": [1606, 3539, 3773, 3875], "bonded_neighbours_Å": {"O78": "H115 0.97, Si54 1.61", "Si81": "F111 1.58, F112 1.58, O85 1.60, O57 1.61", "F112": "Si81 1.58", "H113": "O114 0.96", "O114": "H113 0.96, H116 0.96", "H115": "O78 0.97"}, "bader_charges_e": {"O78": -1.48, "Si81": 3.37, "F112": -0.87, "H113": 0.61, "O114": -1.18, "H115": 0.64}, "gap_eV": {"r²SCAN+rVV10": 6.45, "HSE06-D3(BJ)": 7.46}, "dipole_e_Å": 0.25}, {"state": "the surface after the step", "is": "a minimum", "lengths_Å": {"Si81–F112": 1.57, "O78–H115": 0.96, "Si81–O78": 2.74}, "stiff_vibrations_per_cm": [3777], "bonded_neighbours_Å": {"O78": "H115 0.96, Si54 1.62", "Si81": "F112 1.57, F111 1.58, O85 1.61, O57 1.62", "F112": "Si81 1.57", "H115": "O78 0.96"}, "bader_charges_e": {"O78": -1.46, "Si81": 3.38, "F112": -0.86, "H115": 0.63}, "gap_eV": {"r²SCAN+rVV10": 6.5, "HSE06-D3(BJ)": 7.58}, "band_edges_from_the_vacuum_eV": {"r²SCAN+rVV10": {"highest_filled": -8.12, "lowest_empty": -1.62}, "HSE06-D3(BJ)": {"highest_filled": -9.04, "lowest_empty": -1.46}}, "dipole_e_Å": -0.13}, {"state": "the leaving gas", "is": "a molecule of H₂O", "lengths_Å": {"O114–H113": 0.96}, "stiff_vibrations_per_cm": [1642, 3810, 3913], "bonded_neighbours_Å": {"H113": "O114 0.96", "O114": "H113 0.96, H116 0.96"}, "bader_charges_e": {"H113": 0.57, "O114": -1.14}, "homo_lumo_gap_eV": {"r²SCAN+rVV10": 7.22, "HSE06-D3(BJ)": 7.97}}]}, "structures": {"about": "Positions in Å of the reacting groups and the atoms that hold them, with the vacuum along +z. The minima and saddles are r²SCAN+rVV10's. The slab is periodic in its plane, so two bonded atoms may be printed a cell apart.", "the path's start": "Si54 4.64 0.40 11.32; O57 7.36 -1.56 11.67; O78 5.84 0.44 12.40; Si81 7.18 -0.38 12.76; O85 8.45 0.59 12.84; F111 7.00 -1.08 14.17; F112 5.58 2.10 15.33; H113 5.93 3.01 15.33; O114 6.44 4.44 15.38; H115 5.82 5.06 14.99; H116 7.29 4.59 14.93", "the saddle": "Si54 4.66 0.40 11.35; O57 7.41 -1.31 11.54; O78 5.83 0.39 12.54; Si81 7.21 -0.55 13.03; O85 8.48 0.50 12.87; F111 6.88 -2.01 13.71; F112 7.03 0.02 14.63; H113 6.70 1.60 14.65; O114 6.06 2.17 14.16; H115 5.86 1.35 13.29; H116 6.52 2.92 13.74", "the path's end": "Si54 4.75 0.49 11.35; O57 7.55 -1.76 12.07; O78 6.05 0.83 12.23; Si81 7.92 -0.85 13.35; O85 8.66 0.52 12.96; F111 8.85 -1.62 14.37; F112 6.65 -0.64 14.27; H113 6.46 1.36 15.31; O114 5.85 1.92 14.81; H115 5.95 1.24 13.11; H116 6.22 2.81 14.81"}, "notes_on_the_results": {"doubts": ["Another proposed path, which might be lower, came to nothing in DFT. What stays took another site."]}, "run_times": ["r²SCAN+rVV10 relaxation, with the learned potential PET-MAD choosing the steps, 15 runs (111 to 116 atoms): 33 to 147 s each on 16 vCPUs (AMD EPYC, Intel Xeon).", "r²SCAN+rVV10 single point, with a search for lower electronic states, 18 runs (111 to 116 atoms): 41 to 126 s each on 16 vCPUs (AMD EPYC, Intel Xeon).", "search for the lowest product with the learned potential PET-MAD and D3(BJ), 2 runs (113 to 116 atoms): 562 to 576 s each on 16 vCPUs (AMD EPYC).", "search for the step's paths with the learned potential PET-MAD and D3(BJ) (116 atoms): 5,513 s on 16 vCPUs (AMD EPYC).", "starts for a second search with the learned potential PET-MAD and D3(BJ) (116 atoms): 458 s on 8 vCPUs (AMD EPYC).", "searches for saddles and their ends with a learned potential, and not DFT (116 atoms): 101 s on one shared H100.", "single points on a second search's paths with the learned potential PET-MAD and D3(BJ) (116 atoms): 364 s on 4 vCPUs (AMD EPYC).", "r²SCAN+rVV10 relaxation of a molecule in the DFT code, with the learned potential PET-MAD choosing the steps, 3 runs (2 to 3 atoms): 11 to 21 s each on 8 vCPUs (AMD EPYC).", "r²SCAN+rVV10 single point of a molecule in the DFT code, with a search for lower electronic states, 3 runs (2 to 3 atoms): 12 to 19 s each on 8 vCPUs (AMD EPYC).", "r²SCAN+rVV10 search for saddles and their ends in the DFT code, with the learned potential PET-MAD choosing the steps (116 atoms): 1,949 s on 16 vCPUs (AMD EPYC).", "first guesses at the step's saddles with the learned potential PET-MAD and D3(BJ) (113 atoms): 468 s on 16 vCPUs (AMD EPYC).", "relaxations with a learned potential, and not DFT (113 atoms): 56 s on one shared H100.", "checks of the proposed structures with the learned potential PET-MAD and D3(BJ) (113 atoms): 49 s on 8 vCPUs (AMD EPYC).", "rev-vdW-DF2 single point, with a search for lower electronic states, 2 runs (111 to 113 atoms): 32 to 47 s each on 16 vCPUs (AMD EPYC).", "RPBE single point, with a search for lower electronic states, 2 runs (111 to 113 atoms): 22 to 29 s each on 16 vCPUs (AMD EPYC).", "HSE06-D3(BJ) single point, with a search for lower electronic states, 2 runs (111 to 113 atoms): 13 to 20 s each on one H200.", "ωB97M-V single point, with a search for lower electronic states, 2 runs (111 to 113 atoms): 28 to 42 s each on one H200.", "rev-vdW-DF2 single point of a molecule in the DFT code, with a search for lower electronic states, 3 runs (2 to 3 atoms): 9 to 15 s each on 8 vCPUs (AMD EPYC).", "RPBE single point of a molecule in the DFT code, with a search for lower electronic states, 3 runs (2 to 3 atoms): 6 to 7 s each on 8 vCPUs (AMD EPYC).", "HSE06-D3(BJ) single point of a molecule in the DFT code, with a search for lower electronic states, 3 runs (2 to 3 atoms): 11 to 12 s each on 8 vCPUs (AMD EPYC).", "ωB97M-V single point of a molecule in the DFT code, with a search for lower electronic states, 3 runs (2 to 3 atoms): 30 to 45 s each on 8 vCPUs (AMD EPYC).", "rev-vdW-DF2 single points on 4 structures in the DFT code, with a search for lower electronic states (116 atoms): 126 s on 16 vCPUs (AMD EPYC).", "RPBE single points on 4 structures in the DFT code, with a search for lower electronic states (116 atoms): 90 s on 16 vCPUs (AMD EPYC).", "HSE06-D3(BJ) single points on 4 structures in the DFT code, with a search for lower electronic states (116 atoms): 56 s on one H200.", "ωB97M-V single points on 4 structures in the DFT code, with a search for lower electronic states (116 atoms): 129 s on one H200.", "r²SCAN+rVV10 force constants by finite differences in the DFT code, 5 runs (111 to 116 atoms): 251 to 434 s each on 16 vCPUs (AMD EPYC).", "r²SCAN+rVV10 force constants by finite differences in the DFT code, 3 runs (2 to 3 atoms): 25 to 39 s each on 8 vCPUs (AMD EPYC).", "search for adsorbed complexes with the learned potential PET-MAD and D3(BJ), 2 runs (116 atoms): 869 to 1,611 s each on 16 vCPUs (AMD EPYC).", "single points of a molecule or a capped cluster in HSE06-D3(BJ), ωB97M-V, r²SCAN+rVV10, in a triple-zeta basis, in the DFT code, 10 runs (2 to 16 atoms): 3 to 19 s each on 8 vCPUs (AMD EPYC, AMD EPYC 9755).", "CCSD(T) of a molecule or a capped cluster in a triple-zeta basis, with MP2 in a quadruple-zeta one, in the DFT code, 7 runs (11 to 16 atoms): 18 to 49 s each on 16 vCPUs (AMD EPYC, AMD EPYC 9755).", "CCSD(T) of a molecule or a capped cluster in a triple-zeta basis, with MP2 in a quadruple-zeta one, in the DFT code, 3 runs (2 to 3 atoms): 3 to 4 s each on 8 vCPUs (AMD EPYC)."]}